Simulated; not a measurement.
{"formula": "K2NaTiF6", "space_group": "Immm", "property": "refractive index and optical absorption", "method": {"name": "r²SCAN+U by independent particles, moved to HSE06's gap, without excitons, local fields, phonons or spin–orbit coupling", "program": "dft", "known_error": "We have no test on magnets, and in our tests on 54 other crystals with direct gaps over 1.2 eV, it missed the refractive index measured below the gap by 3% on average."}, "notes": ["In a magnet one shift for all transitions is crude, and those within an ion's own shell, which colour many such crystals, are missing.", "The onsets share the error of HSE06's gap. In our tests on 44 magnetic insulators of 3d metals, HSE06 missed the measured gap, mostly an edge of absorption, by 0.7 eV on average, and was usually too wide.", "Coordinates of k are in the reciprocal axes of the conventional cell.", "The remaining notes are on the crystal's structure and ground state.", "In our tests on five chlorides and bromides, the gap in r²SCAN with a U was up to 1.5 eV too narrow. We have tested no fluoride, whose gap may be several eV too narrow.", "r²SCAN+U can choose the wrong magnetic order, or give one to a crystal that really has none.", "A U can give moments to a compound with one d electron that really has none, as it does the metal SrVO₃, and VO₂, whose ions really pair.", "With a U, an order of the d orbitals can distort a crystal far more than it really does."], "caution": "Some of these results are doubtful; see the notes after them.", "structure": {"cell": {"a": 5.831, "b": 5.955, "c": 8.418}, "sites": [["K", "4i", 0, 0, 0.25], ["Na", "2b", 0, 0.5, 0.5], ["Ti", "2d", 0.5, 0, 0.5], ["F", "4j", 0.5, 0, 0.2629], ["F", "8n", 0.2322, 0.2623, 0]], "relaxed_in": "r²SCAN+U (U = 1.4 eV on Ti)", "starting_structure": "a calculated one from the Materials Project"}, "values": {"refractive_index_at_long_wavelengths": 1.44, "electronic_permittivity": 2.07, "refractive_index_at_589_nm": 1.45, "refractive_index_at_589_nm_by_polarisation": {"along a": 1.45, "along b": 1.45, "along c": 1.44}, "birefringence_at_long_wavelengths": 0.007, "birefringence_at_589_nm": 0.007, "abbe_number": 79, "onset_of_direct_absorption_at_1_per_μm_eV": 3.4, "onset_above_band_gap_eV": 0.16, "onset_of_direct_absorption_at_10_per_μm_eV": 8.33, "direct_absorption_at_589_nm_per_μm": 0, "efficiency_of_an_ideal_solar_cell_0.5_μm_thick_by_direct_absorption_percent": 0.2}, "measured": ["Measured on K2NaTiF6 (Fm-3m): refractive index 1.408 (powder, at 589 nm, optical microscopy)."], "ground_state": {"method": "r²SCAN+U", "program": "dft", "energy_above_hull_meV_per_atom": 0, "magnetic_order": "ferromagnetic", "kind_of_order_is_decided_in_this_method": false}, "notes_on_the_results": {"notes": ["Every transition is moved up by 1.29 eV, which makes the least direct gap 3.26 eV, as in HSE06. The band gap in HSE06 is 3.23 eV, and without phonons nothing is absorbed between the two.", "The transition across r²SCAN+U's least direct gap, at the zone-boundary point k = (0, 0, 1), is forbidden or nearly so: its Kane energy 2|p|²/m is under 0.01 eV. No transition at that point up to 3.0 eV higher has a mean Kane energy of 1 eV.", "Some polarisation reaches 1 per μm at 3.37 eV, but from 3.42 to 8.02 eV none does, and only at 8.20 eV do they all. By axis, it is first reached at 8.07 eV along a, 8.20 eV along b and 3.37 eV along c. In between, the strongest absorption falls back to 0.00 per μm, at 3.59 eV.", "Up to 10 eV, the mean ε₂, smoothed by 0.1 eV, has a peak of 1.0 at 9.4 eV.", "A weaker band lies below the main absorption, and the onset at 1 per μm may be either's.", "The remaining notes are on the crystal's structure and ground state.", "The crystal's relaxation began in space group Fm-3m with 10 atoms in the primitive cell, and didn't keep that symmetry.", "The magnetic order is undecided, since the lowest states are too close to rank with confidence.", "The gap depends on the order: in r²SCAN+U and on the same k-points, another state, with opposed spins and no net moment, has a gap that is 0.06 eV wider."]}, "run_times": {"this_property": ["HSE06 single point with band energies (10 atoms, 48 k-points, bands at 3 k-points, spin-polarised): 16 s on 16 vCPUs (AMD EPYC).", "r²SCAN+U single point with independent-particle optics (10 atoms, 300 k-points, 150-point k-mesh for the optics, 78 bands, k·p interpolation between the k-points, spin-polarised): 50 s on 4 vCPUs (AMD EPYC).", "r²SCAN+U single point with independent-particle optics (10 atoms, 300 k-points, 1 k-point for the optics, 21 empty bands, spin-polarised): 38 s on 4 vCPUs (AMD EPYC).", "Together these used 10 vCPU-minutes."]}}